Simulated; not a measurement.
{"material": "amorphous La₀.₇Ba₀.₃O₁.₃₅ on Si", "family": "amorphous insulators on silicon, germanium and other cubic channels", "design": {"channel": "Si", "host": "La", "guest": "Ba", "share": 0.3, "nitrogen": 0}, "what": "one cell of amorphous La₀.₇Ba₀.₃O₁.₃₅", "formula": "Ba12La28O54", "method": "Quenched from the melt with the learned potential PET-MAD, which also gave the vibrations, and relaxed with its cell in r²SCAN (our DFT code). The gap with vibrations is from one snapshot, so its difference from the gap at rest is noisy. A gap is at Γ. It passes over one filled level for every 20 anions, and up to as many empty ones that are spread over fewer than ten atoms. The optical permittivity is from r²SCAN in VASP.", "check_against_measurements": {"summary": "This method failed its check, against internal photoemission from one group on 12 channels and photoemission from seven groups on silicon. Between channels, a change in the insulator's conduction edge over the channel's valence edge was 0.68 eV off (root mean square), where 0.5 was allowed and predicting no change gives 0.70. A change of insulator was 0.69 eV off for electrons, against 0.64, and 0.87 for holes, against 0.92. Without silica, both were about twice as far off as predicting no change. Against internal photoemission, the conduction edges of insulators other than silica lay 0.5 eV too low on silicon, on average, and 0.5 eV too high on germanium. Barriers for holes were 0.7 eV too high on average, and Al₂O₃'s and HfO₂'s on silicon 0.9 to 2.3 eV too high. Nine of the alloy channels weren't compared, SiGe among them. The channel's gap, which the barrier for electrons subtracts, is unchecked, as are the density, the permittivity and the bonds.", "properties": {}}, "caveats": ["By our own rule, a cell is partly crystallised if its cations' strongest Bragg peak is over half a perfect crystal's. Glassy ones have 0.15 to 0.4 of it, and some lie between.", "The hybrid's gaps of these glasses can miss those of real films by about 2 eV either way. Silica's is 9.9 eV against a measured 8.9 (Afanas'ev and Stesmans, 2000)."], "quench_ps": 13.8, "partly_crystallised": false, "density_g_cm3": 5.514, "optical_permittivity_zz": 3.888, "gap_ev": {"r2scan": 3.154, "hse06": 4.072, "dielectric_dependent_pbe0": 4.864, "dielectric_dependent_pbe0_with_vibrations": 4.589}, "cations": {"Ba": {"anions_around": 5.167, "median_bond_angstrom": 2.691}, "La": {"anions_around": 5.786, "median_bond_angstrom": 2.421}}, "largest_force_left_ev_angstrom": 0.065, "structure_from_learned_potential": {"lattice_angstrom": [[12.497, 0.0, 0.0], [0.0, 12.497, 0.0], [0.0, 0.0, 12.497]], "sites_fractional": [["O", 0.0541, 0.423, 0.5346], ["La", 0.472, 0.426, 0.1612], ["La", 0.1969, 0.7251, 0.9768], ["O", 0.217, 0.5603, 0.0752], ["La", 0.515, 0.5547, 0.4338], ["La", 0.7877, 0.7271, 0.4508], ["O", 0.0044, 0.4206, 0.771], ["O", 0.1823, 0.682, 0.7988], ["O", 0.9506, 0.9312, 0.6061], ["O", 0.7861, 0.8095, 0.194], ["Ba", 0.0441, 0.2017, 0.3997], ["O", 0.9605, 0.0074, 0.1145], ["La", 0.8251, 0.0578, 0.5582], ["O", 0.3677, 0.679, 0.4626], ["La", 0.3236, 0.9371, 0.825], ["Ba", 0.3515, 0.1656, 0.2836], ["Ba", 0.4717, 0.4233, 0.7329], ["O", 0.6131, 0.3118, 0.1082], ["La", 0.3073, 0.038, 0.5673], ["O", 0.1506, 0.5068, 0.3167], ["La", 0.9632, 0.1795, 0.0458], ["Ba", 0.9276, 0.4677, 0.9461], ["O", 0.1923, 0.9099, 0.6838], ["O", 0.3809, 0.475, 0.3247], ["O", 0.0168, 0.2559, 0.2111], ["La", 0.8752, 0.9846, 0.2806], ["O", 0.662, 0.7313, 0.5912], ["O", 0.5742, 0.8408, 0.1117], ["La", 0.5835, 0.8947, 0.5728], ["O", 0.4931, 0.0486, 0.1988], ["Ba", 0.8489, 0.4127, 0.6351], ["O", 0.4714, 0.4286, 0.5445], ["O", 0.1005, 0.3057, 0.9853], ["O", 0.4203, 0.8862, 0.6659], ["O", 0.7753, 0.4974, 0.8099], ["O", 0.9716, 0.11, 0.866], ["O", 0.3803, 0.7866, 0.943], ["O", 0.1275, 0.6754, 0.5446], ["La", 0.6147, 0.9398, 0.2887], ["La", 0.7196, 0.6635, 0.7537], ["Ba", 0.2743, 0.392, 0.4879], ["Ba", 0.2593, 0.16, 0.9938], ["O", 0.4606, 0.6206, 0.1515], ["O", 0.6719, 0.0294, 0.6638], ["O", 0.9611, 0.4984, 0.1507], ["La", 0.2825, 0.748, 0.623], ["O", 0.6268, 0.277, 0.8156], ["La", 0.0146, 0.5674, 0.4308], ["La", 0.6421, 0.6611, 0.2055], ["O", 0.8086, 0.5977, 0.318], ["O", 0.8787, 0.6097, 0.564], ["O", 0.3137, 0.3099, 0.1259], ["O", 0.8227, 0.286, 0.973], ["O", 0.1949, 0.9241, 0.9596], ["O", 0.0442, 0.766, 0.0722], ["La", 0.5998, 0.1358, 0.0685], ["Ba", 0.7802, 0.4033, 0.2231], ["O", 0.6055, 0.4906, 0.2864], ["O", 0.7213, 0.037, 0.1693], ["O", 0.2553, 0.8788, 0.478], ["Ba", 0.0266, 0.9193, 0.7996], ["O", 0.4742, 0.469, 0.9688], ["O", 0.6974, 0.0501, 0.9311], ["O", 0.5574, 0.5979, 0.7949], ["La", 0.1211, 0.9254, 0.1629], ["Ba", 0.082, 0.2409, 0.7445], ["La", 0.7367, 0.8904, 0.0263], ["O", 0.0556, 0.9851, 0.3402], ["La", 0.3999, 0.9184, 0.0887], ["O", 0.2583, 0.4362, 0.7155], ["O", 0.8868, 0.2078, 0.6601], ["O", 0.2498, 0.1806, 0.4694], ["La", 0.7933, 0.1704, 0.8224], ["O", 0.8605, 0.1278, 0.3928], ["La", 0.659, 0.4153, 0.9411], ["O", 0.2586, 0.0464, 0.1555], ["La", 0.1106, 0.5386, 0.6915], ["O", 0.5756, 0.7608, 0.3605], ["O", 0.4685, 0.9802, 0.4397], ["O", 0.7137, 0.5494, 0.069], ["O", 0.9708, 0.7557, 0.3603], ["La", 0.9259, 0.6783, 0.187], ["La", 0.2872, 0.6122, 0.2428], ["La", 0.3858, 0.8286, 0.3649], ["Ba", 0.276, 0.4351, 0.9308], ["O", 0.28, 0.8051, 0.2032], ["Ba", 0.5274, 0.1101, 0.781], ["O", 0.6832, 0.7612, 0.9075], ["O", 0.3152, 0.1095, 0.7434], ["O", 0.7404, 0.9227, 0.4342], ["La", 0.1194, 0.3985, 0.1632], ["La", 0.52, 0.6684, 0.9631], ["O", 0.4383, 0.049, 0.9594], ["La", 0.0671, 0.8605, 0.484]]}, "structure_after_r2scan": {"lattice_angstrom": [[12.696, -0.018, -0.174], [-0.018, 11.952, -0.308], [-0.174, -0.308, 12.714]], "sites_fractional": [["O", 0.0518, 0.3863, 0.492], ["La", 0.4501, 0.4447, 0.1218], ["La", 0.1694, 0.7224, 0.9599], ["O", 0.2197, 0.5499, 0.0381], ["La", 0.5091, 0.5573, 0.4335], ["La", 0.7886, 0.685, 0.4475], ["O", 0.0507, 0.4075, 0.7397], ["O", 0.036, 0.6412, 0.8582], ["O", 0.9884, 0.9496, 0.614], ["O", 0.8028, 0.7764, 0.1728], ["Ba", 0.0413, 0.1892, 0.3911], ["O", 0.9405, 0.9848, 0.1088], ["La", 0.8271, 0.0255, 0.5642], ["O", 0.4369, 0.7297, 0.4962], ["La", 0.2963, 0.9322, 0.843], ["Ba", 0.3504, 0.2059, 0.2874], ["Ba", 0.5007, 0.4318, 0.7233], ["O", 0.5933, 0.3278, 0.1074], ["La", 0.3316, 0.0741, 0.584], ["O", 0.1188, 0.5503, 0.2684], ["La", 0.9469, 0.1669, 0.0429], ["Ba", 0.9478, 0.4525, 0.9123], ["O", 0.1917, 0.7887, 0.7646], ["O", 0.3778, 0.5091, 0.3108], ["O", 0.0481, 0.2312, 0.1983], ["La", 0.8748, 0.9447, 0.2732], ["O", 0.664, 0.6813, 0.5853], ["O", 0.5899, 0.8192, 0.04], ["La", 0.5823, 0.8597, 0.5896], ["O", 0.5068, 0.0988, 0.2257], ["Ba", 0.8754, 0.386, 0.6065], ["O", 0.4657, 0.4157, 0.5324], ["O", 0.0894, 0.2902, 0.9681], ["O", 0.4211, 0.8882, 0.7026], ["O", 0.7856, 0.4578, 0.7887], ["O", 0.9384, 0.0933, 0.8712], ["O", 0.3519, 0.7945, 0.9589], ["O", 0.1524, 0.6779, 0.5307], ["La", 0.6238, 0.0217, 0.3418], ["La", 0.7581, 0.6443, 0.7474], ["Ba", 0.2659, 0.4109, 0.5096], ["Ba", 0.2645, 0.1608, 0.0016], ["O", 0.4456, 0.6465, 0.1318], ["O", 0.6833, 0.0066, 0.6763], ["O", 0.9445, 0.4842, 0.1126], ["La", 0.3072, 0.7295, 0.6316], ["O", 0.6038, 0.2665, 0.8187], ["La", 0.0322, 0.5544, 0.4265], ["La", 0.6248, 0.7099, 0.1933], ["O", 0.8762, 0.5439, 0.3381], ["O", 0.9085, 0.6086, 0.5931], ["O", 0.3014, 0.3257, 0.1255], ["O", 0.8017, 0.28, 0.9813], ["O", 0.1574, 0.9366, 0.9651], ["O", 0.097, 0.7505, 0.1246], ["La", 0.607, 0.1382, 0.0787], ["Ba", 0.7669, 0.429, 0.2038], ["O", 0.6544, 0.585, 0.3334], ["O", 0.7172, 0.024, 0.1817], ["O", 0.2579, 0.9095, 0.5221], ["Ba", 0.9893, 0.8871, 0.8141], ["O", 0.448, 0.4636, 0.9369], ["O", 0.6907, 0.0455, 0.9343], ["O", 0.598, 0.5965, 0.815], ["La", 0.1318, 0.9436, 0.1622], ["Ba", 0.0666, 0.1911, 0.751], ["La", 0.7621, 0.8872, 0.0115], ["O", 0.0565, 0.9761, 0.3339], ["La", 0.4239, 0.9186, 0.1154], ["O", 0.2779, 0.5395, 0.6989], ["O", 0.8735, 0.1897, 0.6625], ["O", 0.2526, 0.1948, 0.477], ["La", 0.7728, 0.1641, 0.8158], ["O", 0.827, 0.091, 0.3971], ["La", 0.6607, 0.4154, 0.935], ["O", 0.281, 0.0538, 0.1642], ["La", 0.0811, 0.588, 0.6939], ["O", 0.5258, 0.8644, 0.2755], ["O", 0.4811, 0.0033, 0.4796], ["O", 0.6476, 0.5571, 0.0691], ["O", 0.9465, 0.767, 0.3759], ["La", 0.9551, 0.6586, 0.1933], ["La", 0.2705, 0.6384, 0.2055], ["La", 0.3799, 0.8645, 0.3845], ["Ba", 0.2503, 0.4275, 0.8756], ["O", 0.2869, 0.8312, 0.2285], ["Ba", 0.5259, 0.0687, 0.806], ["O", 0.8142, 0.7915, 0.859], ["O", 0.2819, 0.1146, 0.7607], ["O", 0.7149, 0.8797, 0.4545], ["La", 0.1174, 0.3943, 0.139], ["La", 0.4964, 0.6676, 0.9514], ["O", 0.4422, 0.0508, 0.9831], ["La", 0.0781, 0.8611, 0.4818]]}, "run_times": ["r²SCAN and HSE06 on the channel's crystal in our DFT code (8 atoms): 26 s on 16 vCPUs (Intel Xeon).", "melt, quench and vibrations of the glass with PET-MAD, 6 runs (94 atoms): 910 to 2,899 s each on 4 vCPUs (AMD EPYC, Intel Xeon).", "r²SCAN relaxation of the glass in our DFT code, 6 runs (94 atoms): 314 to 965 s each on 16 vCPUs (AMD EPYC, Intel Xeon).", "levels of the glass in our DFT code, once with HSE06 and twice with dielectric-dependent PBE0, 6 runs (94 atoms): 373 to 571 s each on 16 vCPUs (AMD EPYC, Intel Xeon).", "melt and quench of the insulator on the channel with PET-MAD, 10 runs (205 atoms): 444 to 1,368 s each on 16 vCPUs (AMD EPYC, Intel Xeon).", "r²SCAN relaxation of the stack in our DFT code, 10 runs (205 atoms): 143 to 849 s each on 16 vCPUs (AMD EPYC, Intel Xeon)."]}